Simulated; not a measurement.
{"material": "amorphous Si₆₅Sr₃₅ oxide", "nominal_atomic_percent": {"O": 62.26, "Si": 24.53, "Sr": 13.21}, "how_its_cells_were_made": "The learned potential PET-MAD-S 1.6 cooled 6 melts of about 98 atoms (starting temperature 3600 to 4100 K) at 79 to 90 K/ps, with its pressure corrected to DFT's, to 45% of their starting temperature, and then to 300 K in a few ps. VASP, in r²SCAN+rVV10 without spin, then relaxed each glass's atoms and volume at 0 K. Springs kept the hot anions from pairing. So fast a quench leaves more disorder than a real glass has, and the composition may really crystallise or unmix.", "cell": "Number 2 of 6. One cell's values scatter about the glass's.", "atoms_in_the_cell": {"O": 61, "Si": 24, "Sr": 13}, "structure": {"method": "A learned potential's quench, last relaxed in r²SCAN+rVV10 by our DFT code.", "cubic_cell_side_angstrom": 11.333, "positions_angstrom": {"O": [[0.69, 1.19, 8.54], [7.78, 5.7, 8.9], [3.21, 1.13, 9.05], [8.92, 8.9, 5.85], [1.98, 3.34, 8.05], [2.26, 8.64, 5.71], [3.5, 1.17, 4.1], [5.93, 5.9, 3.92], [9.2, 7.59, 9.98], [6.91, 3.96, 7.11], [10.06, 10.52, 0.87], [2.7, 3.5, 4.98], [0.06, 1.23, 1.72], [0.09, 9.94, 8.74], [3.57, 6.31, 5.24], [4.8, 8.38, 6.63], [4.64, 7.73, 9.26], [0.87, 11.29, 10.91], [5.6, 4.5, 9.48], [5.49, 10.97, 8.97], [6.27, 9.08, 2.13], [7.77, 10.61, 10.96], [4.37, 7.95, 3.61], [9.83, 0.05, 6.63], [4.47, 1.2, 1.6], [5.29, 1.96, 7.7], [2.91, 6.81, 7.61], [7.02, 8.22, 8.46], [8.53, 11.27, 4.37], [3.63, 5.64, 2.52], [10.33, 6.47, 0.73], [5.23, 1.78, 10.49], [9.04, 1.61, 0.57], [10.74, 3.69, 1.22], [9.59, 5.33, 3.0], [5.76, 6.21, 7.36], [0.97, 1.51, 4.49], [9.28, 2.45, 3.07], [3.92, 8.42, 1.03], [8.29, 4.7, 0.9], [7.23, 1.85, 5.73], [2.52, 1.2, 6.53], [0.07, 7.21, 8.65], [9.85, 0.35, 9.81], [6.58, 10.56, 5.9], [10.72, 6.96, 4.91], [8.81, 8.03, 3.41], [10.68, 9.7, 4.5], [0.22, 8.12, 10.82], [11.05, 4.4, 5.04], [2.72, 6.18, 10.31], [1.12, 10.02, 1.97], [2.29, 8.68, 9.32], [10.78, 5.16, 10.01], [4.11, 10.35, 2.96], [0.82, 5.81, 3.01], [5.82, 3.44, 1.07], [6.8, 7.33, 10.93], [3.25, 3.27, 0.46], [7.8, 1.82, 8.39], [6.09, 0.76, 3.65]], "Si": [[0.3, 11.04, 1.11], [10.08, 2.24, 1.73], [4.64, 2.47, 0.55], [5.56, 7.71, 7.9], [3.34, 7.64, 6.2], [4.69, 8.92, 2.34], [9.49, 10.44, 5.43], [9.76, 5.09, 1.36], [10.63, 6.73, 10.25], [4.84, 1.08, 9.02], [7.03, 0.4, 4.95], [2.4, 1.95, 5.08], [9.08, 0.1, 11.24], [4.38, 6.28, 3.78], [9.84, 8.25, 4.59], [0.09, 0.04, 9.48], [10.89, 5.58, 3.98], [3.06, 7.25, 9.18], [6.81, 2.35, 7.26], [6.41, 5.02, 8.23], [7.7, 7.15, 9.63], [4.58, 0.56, 3.07], [2.15, 1.76, 8.0], [0.67, 8.55, 9.29]], "Sr": [[7.9, 10.71, 8.22], [1.63, 7.56, 1.44], [1.74, 10.42, 4.31], [6.7, 8.33, 4.63], [1.45, 3.99, 10.27], [10.13, 2.2, 5.33], [7.54, 3.21, 10.51], [8.51, 8.43, 1.13], [5.52, 9.59, 10.87], [4.89, 5.71, 0.26], [2.03, 3.76, 2.66], [7.21, 3.99, 3.04], [1.58, 5.05, 6.44]]}}, "density": {"method": "The volume that VASP's r²SCAN+rVV10 gave after the learned potential's quench.", "known_error": "It was 4% from the measured density (root mean square) in 45 oxide glasses and dense films.", "g_per_cm3": 3.18}, "thermal_conductivity": {"method": "Calculated by the harmonic theory of Allen and Feldman, in r²SCAN+rVV10 without spin, by our plane-wave PAW DFT code. That relaxed the cell's atoms again at its volume, to 0.003 eV/Å, and found its force constants by perturbation theory, at 500 eV and Γ. They were interpolated to 4×4×4 wavevectors, with the long-ranged forces of the Born charges. A mode's diffusivity sums its couplings to the others by the heat flux, and we gave that sum's delta function a Gaussian's standard deviation of 1.3 meV, which is four spacings of the lower half of the modes. The modes have Bose–Einstein statistics, and the structure is frozen at every temperature. Anharmonicity, the long free paths of sound waves, any electrons' heat and a film's interfaces are left out.", "known_error": "It usually reads low, and it failed its check on films. For about 55 bulk oxide glasses at room temperature, it gave a median 0.8 of the measured value, and 0.65 to 1.1 for eight in ten. About a quarter of those were measured as diffusivities, which we multiplied by our own heat capacities. For 19 oxide and nitride films the median was 0.8 too, but that range was 0.5 to 1.6, and it predicted the changes between one laboratory's films no better than assuming none. In–Zn and In–Ga–Zn oxides read 0.45 to 0.75, and no oxide of Hf or Zr could be checked. Other temperatures are nearly unchecked, and the cold values can be much lower still, as Si₃N₄'s was at 100 K.", "cautions": ["Some of these results are doubtful; see the notes after them."], "at_300_k_w_per_m_k": 0.597, "along_x_y_and_z_at_300_k_w_per_m_k": [0.556, 0.614, 0.621], "by_temperature_w_per_m_k": {"100 K": 0.347, "150 K": 0.444, "200 K": 0.511, "250 K": 0.56, "300 K": 0.597, "400 K": 0.649, "500 K": 0.683, "600 K": 0.705}, "notes_on_the_results": {"cautions": ["In this cell, some interpolated modes away from Γ are imaginary, and are left out."]}}, "dielectric_response": {"method": "Perturbation theory in r²SCAN+rVV10 by our DFT code, on a shifted 2×2×2 mesh, with the ions' part from the harmonic modes at Γ. One soft mode can dominate that part in a cell.", "known_error": "These weren't themselves checked against measurements. In 356 oxide cells both constants were a median 2% above those of a method in VASP, whose static constant erred by about 25% against measured oxides. That one was 1.6 to 1.8 times too high for five of nine films with much La or Zr, and only 0.4 to 0.6 of the four highest measured constants, those of Nb₂O₅, SrTa₂O₆, LaLuO₃ and a bismuth borate.", "electronic_dielectric_constant": 2.51, "static_dielectric_constant": 7.15, "mean_born_charges_e": {"O": -1.7, "Si": 3.02, "Sr": 2.41}}, "run_times": ["r²SCAN+rVV10 relaxation, perturbation theory with a field and Allen–Feldman sums in our DFT code (98 atoms): 469 s on 16 vCPUs (AMD EPYC)."]}